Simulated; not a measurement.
{"formula": "Y2FeSbO7", "space_group": "Imma", "property": "electronic permittivity and Born charges", "method": {"name": "HSE06 perturbation theory, with the ions held, on the structure from r²SCAN+U (U = 2.5 eV on Fe), in its magnetic order", "program": "dft", "known_error": "In our tests of HSE06 on 15 magnetic insulators, beside four in which it gave no value or didn't finish, the electronic permittivity was typically 6% from the measured one, and no crystal's mean error was much over 10%, except in two compounds of Eu, whose values were 20 and 51% too high."}, "notes": ["The indices and the reflectance, at normal incidence, hold well below the gap and above the vibrations, and the polarisability is by Clausius and Mossotti's relation. A single permittivity is a mean over directions, and the single index and the reflectance follow from the mean electronic permittivity. The principal indices are listed lowest first, and the birefringence is their spread.", "Tensors have x along a and y in the plane of a and b, and a Born tensor is that of the atom at its site's listed position, with a row for each direction of the field. An element's sites are numbered in the structure's order.", "The structure's stability wasn't tested in HSE06.", "The values leave out spin–orbit coupling.", "The remaining notes are on the crystal's structure and ground state.", "In our tests on oxides, the gap in r²SCAN with a U missed measured ones by 0.5 eV on average, and was about as often too wide as too narrow.", "r²SCAN+U can choose the wrong magnetic order, or give one to a crystal that really has none."], "values": {"electronic_permittivity": 4.2, "refractive_index": 2.05, "principal_refractive_indices": [2.02, 2.031, 2.097], "birefringence": 0.077, "reflectance_below_the_gap": 0.118, "electronic_polarisability_Å3_per_formula_unit": 16.5, "electronic_permittivity_tensor": [[4.4, 0, 0], [0, 4.08, 0], [0, 0, 4.13]], "born_charges_e": [{"site": "Y1", "mean": 3.86, "tensor": [[3.76, 0, 0], [0, 3.94, -0.03], [0, -0.11, 3.88]]}, {"site": "Y2", "mean": 3.88, "tensor": [[3.92, 0, 0.15], [0, 3.82, 0], [0.14, 0, 3.9]]}, {"site": "Fe", "mean": 3.94, "tensor": [[4.16, 0, -0.61], [0, 3.93, 0], [-0.51, 0, 3.72]]}, {"site": "Sb", "mean": 4.92, "tensor": [[5.03, 0, 0], [0, 4.82, -0.35], [0, -0.21, 4.93]]}, {"site": "O1", "mean": -2.6, "tensor": [[-2.69, 0, 0], [0, -2.5, 0], [0, 0, -2.61]]}, {"site": "O2", "mean": -2.33, "tensor": [[-1.8, 0, 0], [0, -3.08, 0], [0, 0, -2.1]]}, {"site": "O3", "mean": -2.6, "tensor": [[-3.43, 0, 0], [0, -2.01, 0], [0, 0, -2.36]]}, {"site": "O4", "mean": -2.27, "tensor": [[-2.24, -0.09, -0.33], [-0.13, -2.23, -0.33], [-0.36, -0.31, -2.34]]}]}, "structure": {"cell": {"a": 7.187, "b": 7.31, "c": 10.213}, "sites": [["Y", "4a", 0, 0, 0], ["Y", "4c", 0.25, 0.25, 0.25], ["Fe", "4d", 0.25, 0.25, 0.75], ["Sb", "4b", 0, 0, 0.5], ["O", "4e", 0, 0.25, 0.1268], ["O", "4e", 0, 0.25, 0.4219], ["O", "4e", 0, 0.25, 0.8377], ["O", "16j", 0.2037, 0.0354, 0.6256]], "relaxed_in": "r²SCAN+U (U = 2.5 eV on Fe)", "starting_structure": "a calculated one from the Materials Project"}, "ground_state": {"method": "r²SCAN+U", "program": "dft", "energy_above_hull_meV_per_atom": 0, "magnetic_order": "antiferromagnetic"}, "run_times": {"this_property": ["HSE06 single point (22 atoms, 16 k-points, spin-polarised): 36 s on 16 vCPUs (Intel Xeon).", "HSE06 DFPT permittivity and Born charges with their ground state (22 atoms, 16 k-points, further k-points of its own for the field's response, spin-polarised): 6.5 min on 32 vCPUs (Intel Xeon).", "Together these used 3.7 vCPU-hours."]}}